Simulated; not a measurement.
{"material": "amorphous SiO₂/largely crystalline HfO₂ with an oxide layer of 50% Al and 50% Dy", "family": "dipole layers between amorphous silica and largely crystalline hafnia", "design": {"dopant": "Al", "codopant": "Dy", "share": 50}, "added_cations_1e14_per_cm2": {"Al": 3.63, "Dy": 3.63}, "method": "Learned potentials made this structure. NEP89 quenched the two films, and PET-MAD relaxed them, and then, with every mass set to 25 u, melted the middle of the stack at 5000 K, held it at 3200 K for 4.5 ps, cooled it to 1400 K in 9 ps and then to 100 K, and relaxed it. r²SCAN in our DFT code at 500 eV (PAW, Γ point, dipole correction) then relaxed it for up to 12 steps, towards 0.12 eV/Å. Atoms tagged 0 stayed where the potentials put them, and those tagged 2 moved as one body. The undoped stacks' and crystalline oxides' values were calculated beforehand in our DFT code, with the same PAW files. A threshold shift is the vacuum step of a blank, which is the same stack with a layer of HfO₂, less this stack's. The learned potential is poor for open 4f shells, so it melted Y in place of Dy, and only the DFT relaxation tells the two apart. There Dy is trivalent, with its 4f electrons held in the core, so their levels are left out of the gap.", "check_against_measurements": "This method missed its check: for six elements, differences between mean shifts were 0.32 V off, where 0.25 was allowed and predicting no change gives 0.44. That supports a large change's direction, and not its size. The other quantities are unchecked. Measured with Al alone, in other stacks: +40 mV for each 10¹⁴/cm² (Suarez-Segovia et al., IEEE Electron Device Letters), and +0.12 V for 0.56 nm of its oxide (Zheng et al., IEEE Transactions on Electron Devices, 2022). Measured with Dy alone, in other stacks: about −0.25 V from a 1 nm cap, of which an unknown share reached the interface (Van Elshocht et al., Journal of Vacuum Science and Technology B 27, 209, 2009).", "limits": "There is no silicon channel, gate metal or fixed charge, and the layer was put at the interface by hand. The potentials have no explicit long-range electrostatics. PET-MAD's energies favour large dipoles more than r²SCAN's do, so it probably exaggerates differences between layers. The slab's free faces can set its gap. The melt's height is fixed by an assumed volume for each oxide, which the added thickness mostly repeats.", "note": "This is one small glass. Its step scatters from glass to glass by 0.6 to 1.2 V, depending on the layer, so only the mean of many is a prediction. A state's shares are as our DFT code divides it among the atoms, and another division would give other shares.", "caution": "Some of these results are doubtful; see the notes after them.", "zero_of_the_shifts": "The blank only adds HfO₂ to HfO₂, which should shift nothing, yet its vacuum step lies 0.26 ± 0.05 V from that of the stack with no layer, for an unknown cause. So the zero of these shifts is unsure by about that much, and those from the blank were mostly more negative than the measured ones. This layer's mean shift is negative from the blank and positive from the stack with no layer, so the calculation doesn't show which way it moves a threshold.", "threshold_shift_of_all_cells_V": {"mean": -0.203, "standard_error": 0.077, "cells": 127, "mean_from_the_stack_with_no_layer": 0.067}, "r2SCAN": {"vacuum_step_hafnia_less_silica_eV": -1.857, "slab_gap_eV": 3.377, "highest_filled_state_shares": {"O": 0.93, "Si": 0.02, "Hf": 0.0, "Al": 0.01, "Dy": 0.03}, "lowest_empty_state_shares": {"O": 0.39, "Si": 0.0, "Hf": 0.6, "Al": 0.0, "Dy": 0.0}, "threshold_shift_V": 0.973, "largest_force_left_eV_per_angstrom": 0.091, "dopants": {"Al": {"effective_coordination_number": 4.16, "oxygen_bond_angstrom": 1.781, "share_of_its_oxygens_on_Si": 0.47, "share_of_its_oxygens_on_Hf": 0.4}, "Dy": {"effective_coordination_number": 5.48, "oxygen_bond_angstrom": 2.287, "share_of_its_oxygens_on_Si": 0.28, "share_of_its_oxygens_on_Hf": 0.61}}, "Si_O_Si_bridges": 42, "oxygens_on_one_Si": 11, "O_O_bonds": 0}, "structure_from_the_learned_potentials": {"cell_angstrom": [10.5, 10.5, 29.0], "elements": "O Si O O O O Si O O O Si O O Si O O Si Si Si O O Si O O O Si Si O Si O O O Si O O Si Si O O Si O Si O Si O O O O Si Si O O Si O O Si O O Si O O O O O O O Si O O O Si O O O Hf O O O O O Hf O O Hf O O Hf O O O Hf O O O Hf O O O Hf O Hf O O O O O O O O O O O Hf O O Hf Hf Hf O O Hf O O Hf Hf Hf Hf Hf Hf Hf O O O Hf Hf Hf O O O O O O Hf O Al O O Al O Dy Dy Dy O Dy O Al O O Al O O O O O", "tags": "01001000101100110111010010110011010010011000100000010010000101110110111111221222111211221221211221211122211212222211212222212122211111112111121211111111111111111111", "positions_angstrom": [[7.891, 5.193, 6.493], [0.089, 1.823, 11.374], [6.822, 0.282, 8.222], [1.609, 0.13, 8.173], [3.263, 3.812, 12.284], [0.536, 1.276, 6.052], [8.693, 3.921, 7.157], [8.406, 7.182, 8.194], [7.264, 2.893, 13.341], [0.491, 7.145, 8.086], [9.342, 4.46, 10.267], [8.065, 1.979, 9.862], [2.058, 3.404, 5.543], [9.74, 7.282, 9.133], [9.921, 5.982, 10.151], [6.952, 9.019, 10.163], [4.563, 2.6, 8.431], [2.06, 6.95, 14.141], [2.959, 8.015, 11.472], [9.591, 3.362, 14.49], [5.439, 8.671, 7.926], [2.512, 0.153, 12.558], [3.94, 5.146, 5.404], [1.858, 6.798, 5.813], [5.084, 6.07, 10.049], [4.308, 0.776, 6.103], [5.634, 6.602, 11.517], [0.901, 7.627, 14.99], [6.03, 9.64, 9.076], [7.02, 7.79, 6.02], [4.309, 2.521, 10.075], [3.762, 1.098, 12.132], [7.302, 1.797, 8.489], [9.418, 8.402, 10.264], [4.41, 7.724, 5.658], [0.564, 7.515, 6.49], [8.035, 8.405, 11.159], [9.622, 7.086, 5.862], [4.414, 2.258, 5.354], [2.977, 3.438, 10.791], [3.028, 9.913, 13.895], [1.221, 1.483, 8.975], [6.127, 2.892, 8.529], [3.434, 6.524, 6.14], [7.242, 6.988, 11.501], [3.928, 3.719, 7.477], [5.436, 10.142, 5.745], [4.317, 1.161, 7.694], [8.194, 6.815, 6.614], [3.628, 3.622, 5.888], [8.135, 2.38, 7.205], [4.775, 6.236, 17.821], [0.884, 2.815, 6.472], [3.536, 6.479, 7.75], [1.151, 1.103, 12.489], [1.424, 10.497, 6.551], [8.848, 4.271, 8.718], [2.868, 0.084, 5.815], [5.616, 8.594, 6.309], [9.193, 1.652, 12.224], [0.703, 9.109, 6.232], [8.203, 9.174, 12.54], [2.425, 9.533, 11.371], [4.816, 10.366, 9.93], [10.112, 3.799, 6.384], [2.017, 2.173, 10.305], [3.589, 6.113, 9.343], [1.507, 2.741, 7.988], [2.763, 7.317, 10.031], [6.272, 1.38, 11.552], [4.868, 1.076, 11.001], [2.894, 4.682, 9.742], [6.488, 1.284, 19.917], [10.079, 5.505, 16.321], [10.008, 0.631, 22.116], [8.26, 10.014, 21.83], [9.92, 0.723, 19.879], [6.508, 9.692, 23.641], [8.259, 7.291, 21.638], [8.255, 2.041, 21.63], [7.949, 9.111, 14.498], [8.513, 7.048, 14.48], [1.968, 5.331, 14.221], [4.757, 8.545, 23.219], [10.271, 8.357, 19.047], [10.499, 3.451, 10.902], [1.256, 8.547, 23.222], [1.256, 4.768, 21.832], [0.551, 3.137, 17.56], [4.757, 10.016, 21.827], [8.256, 3.292, 23.216], [5.204, 3.821, 18.523], [8.258, 4.766, 21.83], [2.986, 0.816, 19.966], [8.317, 7.392, 19.494], [3.008, 2.0, 23.586], [3.012, 7.251, 23.594], [10.013, 3.284, 19.796], [6.507, 5.88, 22.121], [5.09, 9.176, 18.896], [1.086, 2.048, 19.292], [6.29, 4.855, 15.563], [4.755, 4.767, 21.831], [6.504, 7.252, 23.589], [6.506, 2.0, 23.584], [8.4, 0.492, 14.79], [2.789, 3.228, 19.269], [4.753, 7.292, 21.634], [2.704, 8.384, 19.131], [4.755, 2.041, 21.63], [10.003, 1.999, 23.589], [1.256, 10.016, 21.829], [3.006, 0.631, 22.115], [1.254, 7.294, 21.64], [7.984, 3.685, 18.207], [9.847, 4.712, 18.247], [8.258, 8.544, 23.22], [6.52, 5.029, 17.482], [3.006, 9.693, 23.642], [1.253, 2.043, 21.632], [4.756, 3.292, 23.216], [10.009, 9.691, 23.645], [10.004, 7.249, 23.598], [1.28, 7.091, 19.551], [10.006, 5.882, 22.124], [4.674, 7.376, 19.507], [1.255, 3.294, 23.218], [6.509, 0.629, 22.114], [3.006, 5.882, 22.123], [9.702, 9.949, 17.918], [3.758, 9.416, 16.506], [3.121, 6.03, 20.024], [3.182, 4.1, 16.214], [3.263, 4.758, 18.04], [3.131, 10.097, 18.175], [8.334, 2.058, 19.434], [6.506, 4.44, 23.644], [6.495, 6.472, 19.966], [9.926, 6.01, 19.963], [8.169, 6.21, 17.902], [3.627, 7.236, 14.632], [10.006, 4.439, 23.646], [4.624, 2.153, 19.497], [3.005, 4.44, 23.646], [4.17, 8.952, 14.896], [10.494, 1.02, 9.922], [9.301, 8.787, 16.269], [8.66, 1.99, 13.948], [2.021, 7.289, 12.554], [0.861, 3.938, 15.487], [4.143, 4.799, 14.215], [6.297, 10.187, 17.434], [1.168, 0.344, 17.95], [7.726, 4.976, 13.65], [5.643, 5.551, 12.755], [9.852, 7.138, 15.633], [4.57, 7.832, 11.859], [8.305, 0.906, 17.762], [7.649, 2.459, 11.54], [6.024, 9.165, 15.116], [4.603, 1.069, 17.852], [8.119, 4.267, 11.334], [1.386, 5.663, 18.177], [7.84, 9.068, 18.626]]}, "structure_after_r2SCAN": {"cell_angstrom": [10.5, 10.5, 29.0], "elements": "O Si O O O O Si O O O Si O O Si O O Si Si Si O O Si O O O Si Si O Si O O O Si O O Si Si O O Si O Si O Si O O O O Si Si O O Si O O Si O O Si O O O O O O O Si O O O Si O O O Hf O O O O O Hf O O Hf O O Hf O O O Hf O O O Hf O O O Hf O Hf O O O O O O O O O O O Hf O O Hf Hf Hf O O Hf O O Hf Hf Hf Hf Hf Hf Hf O O O Hf Hf Hf O O O O O O Hf O Al O O Al O Dy Dy Dy O Dy O Al O O Al O O O O O", "tags": "01001000101100110111010010110011010010011000100000010010000101110110111111221222111211221221211221211122211212222211212222212122211111112111121211111111111111111111", "positions_angstrom": [[7.891, 5.193, 6.493], [-0.108, 1.818, 11.348], [6.822, 0.282, 8.222], [1.609, 0.13, 8.173], [3.18, 3.756, 12.257], [0.536, 1.276, 6.052], [8.693, 3.921, 7.157], [8.406, 7.182, 8.194], [6.959, 2.87, 13.208], [0.491, 7.145, 8.086], [9.286, 4.471, 10.273], [8.07, 2.016, 9.851], [2.058, 3.404, 5.543], [9.74, 7.282, 9.133], [9.895, 5.978, 10.158], [6.96, 9.013, 10.133], [4.563, 2.6, 8.431], [1.771, 6.971, 13.919], [2.838, 8.1, 11.342], [9.203, 3.365, 14.374], [5.439, 8.671, 7.926], [2.358, 0.181, 12.414], [3.94, 5.146, 5.404], [1.858, 6.798, 5.813], [5.044, 6.142, 10.013], [4.308, 0.776, 6.103], [5.525, 6.687, 11.485], [0.605, 7.634, 14.774], [6.03, 9.64, 9.076], [7.02, 7.79, 6.02], [4.313, 2.517, 10.078], [3.698, 1.05, 12.093], [7.302, 1.797, 8.489], [9.416, 8.391, 10.274], [4.41, 7.724, 5.658], [0.564, 7.515, 6.49], [8.019, 8.402, 11.14], [9.622, 7.086, 5.862], [4.414, 2.258, 5.354], [2.95, 3.42, 10.748], [2.755, 9.876, 13.741], [1.221, 1.483, 8.975], [6.127, 2.892, 8.529], [3.434, 6.524, 6.14], [7.145, 7.035, 11.515], [3.928, 3.719, 7.477], [5.436, 10.142, 5.745], [4.317, 1.161, 7.694], [8.194, 6.815, 6.614], [3.628, 3.622, 5.888], [8.135, 2.38, 7.205], [4.214, 6.377, 17.49], [0.884, 2.815, 6.472], [3.536, 6.479, 7.75], [1.021, 1.146, 12.401], [1.424, 10.497, 6.551], [8.848, 4.271, 8.718], [2.868, 0.084, 5.815], [5.616, 8.594, 6.309], [9.017, 1.641, 12.212], [0.703, 9.109, 6.232], [8.178, 9.26, 12.466], [2.305, 9.617, 11.178], [4.756, 10.307, 9.891], [10.112, 3.799, 6.384], [2.036, 2.161, 10.249], [3.552, 6.13, 9.321], [1.507, 2.741, 7.988], [2.689, 7.337, 9.942], [6.245, 1.257, 11.427], [4.8, 1.022, 10.954], [2.888, 4.693, 9.742], [5.92, 1.383, 19.57], [9.637, 5.518, 15.972], [9.426, 0.742, 21.752], [7.678, 10.126, 21.465], [9.363, 0.827, 19.531], [5.926, 9.804, 23.277], [7.677, 7.402, 21.273], [7.674, 2.153, 21.265], [7.639, 9.12, 14.344], [8.172, 7.088, 14.261], [1.643, 5.362, 13.924], [4.175, 8.657, 22.854], [9.697, 8.512, 18.784], [10.42, 3.439, 10.925], [0.674, 8.658, 22.858], [0.674, 4.88, 21.467], [0.088, 3.221, 17.252], [4.175, 10.127, 21.462], [7.675, 3.404, 22.851], [4.662, 3.972, 18.307], [7.676, 4.878, 21.465], [2.416, 0.903, 19.602], [7.781, 7.511, 19.123], [2.426, 2.111, 23.221], [2.43, 7.363, 23.23], [9.474, 3.38, 19.444], [5.925, 5.991, 21.756], [4.535, 9.363, 18.685], [0.551, 2.144, 18.952], [5.871, 4.886, 15.393], [4.173, 4.879, 21.466], [5.922, 7.363, 23.225], [5.924, 2.112, 23.219], [8.06, 0.499, 14.756], [2.24, 3.349, 19.001], [4.171, 7.404, 21.27], [2.144, 8.479, 18.695], [4.173, 2.153, 21.265], [9.422, 2.11, 23.224], [0.675, 10.128, 21.464], [2.425, 0.742, 21.75], [0.672, 7.406, 21.275], [7.435, 3.809, 17.924], [9.325, 4.79, 17.904], [7.677, 8.656, 22.856], [5.996, 5.187, 17.293], [2.424, 9.804, 23.278], [0.672, 2.155, 21.268], [4.174, 3.404, 22.851], [9.427, 9.803, 23.281], [9.422, 7.361, 23.233], [0.71, 7.22, 19.192], [9.425, 5.994, 21.759], [4.105, 7.533, 19.154], [0.673, 3.406, 22.853], [5.927, 0.741, 21.75], [2.424, 5.994, 21.758], [9.161, 10.077, 17.584], [3.513, 9.476, 16.282], [2.55, 6.173, 19.683], [2.755, 4.156, 16.0], [2.736, 4.886, 17.787], [2.591, 10.22, 17.813], [7.766, 2.163, 19.09], [5.924, 4.552, 23.279], [5.939, 6.565, 19.557], [9.377, 6.113, 19.605], [7.707, 6.317, 17.545], [3.322, 7.21, 14.479], [9.424, 4.551, 23.281], [4.063, 2.265, 19.154], [2.423, 4.552, 23.281], [3.889, 8.908, 14.695], [10.449, 1.047, 9.885], [9.008, 8.792, 16.012], [8.317, 1.965, 13.88], [1.815, 7.409, 12.368], [0.522, 3.996, 15.21], [3.866, 4.852, 14.078], [5.696, 10.295, 17.084], [0.633, 0.438, 17.59], [7.473, 4.964, 13.579], [5.449, 5.615, 12.687], [9.535, 7.173, 15.362], [4.437, 7.918, 11.804], [7.745, 1.022, 17.453], [7.507, 2.477, 11.471], [5.695, 9.164, 14.899], [4.019, 1.23, 17.49], [8.031, 4.282, 11.31], [0.841, 5.785, 17.838], [7.275, 9.132, 18.175]]}, "notes_on_the_results": {"known_limit": "Where our DFT code holds a lanthanide's 4f shell in the core, it uses pslibrary's PAW files with an added f projector. That projector was set by agreement with VASP, so a repeat in VASP isn't wholly independent. "}, "run_times": ["melt and quench of 2 cells with the learned potential PET-MAD, 64 runs (164 atoms): 2,225 to 6,183 s each on 4 vCPUs (AMD EPYC, Intel Xeon).", "r²SCAN relaxation in our DFT code, 128 runs (164 atoms): 113 to 864 s each on 16 vCPUs (AMD EPYC, Intel Xeon).", "HSE06 single point in our DFT code, 4 runs (164 atoms): 510 to 821 s each on 16 vCPUs (AMD EPYC, Intel Xeon)."]}